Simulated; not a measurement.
{"formula": "Sc2HfNi9", "space_group": "P6_3/mmc", "property": "Bader charges", "method": {"name": "r²SCAN, with Bader's analysis of the density", "program": "our DFT code", "known_error": "In our tests on over 100 crystals, our DFT code's and VASP's mean charges of an element differed by 0.01 e in the median, and by about 0.3 e at most, in perchlorates, where our DFT code's match a calculation with all the electrons."}, "notes": ["Sites are numbered by element in the order of the structure's list, and are given only where an element's atoms differ by 0.05 e or more.", "A Bader charge is not an oxidation state: in a salt it's usually smaller, and in an alloy it also counts how the atoms share the space.", "Our own script averages the atoms' charges, and gives any maximum of the density on a bond between two like atoms of a non-metal or metalloid to those atoms.", "Electrons between the atoms, as in an electride, count as an atom's unless the density has a maximum there.", "The values leave out spin–orbit coupling."], "caution": "The crystal's structure or ground state is in some doubt; see the notes after the results.", "values": {"mean_charges_e": {"Sc": 1.53, "Hf": 1.7, "Ni": -0.53}, "charges_of_unlike_sites_e": {"Ni1": -0.67, "Ni2": -0.41, "Ni3": -0.44, "Ni4": -0.54}, "mean_basin_volumes_Å3": {"Sc": 10.4, "Hf": 14.0, "Ni": 13.2}}, "structure": {"cell": {"a": 4.752, "c": 15.704}, "sites": [["Sc", "4f", "1/3", "2/3", 0.0419], ["Hf", "2c", "1/3", "2/3", 0.25], ["Ni", "2a", 0, 0, 0], ["Ni", "2b", 0, 0, 0.25], ["Ni", "2d", "1/3", "2/3", 0.75], ["Ni", "12k", 0.1675, 0.335, 0.625]], "relaxed_in": "r²SCAN", "starting_structure": "a calculated one from the Alexandria database"}, "ground_state": {"method": "r²SCAN", "program": "our DFT code", "energy_above_hull_meV_per_atom": 32, "magnetic_order": "ferromagnetic", "kind_of_order_is_decided_in_this_method": false}, "notes_on_the_results": {"notes": ["The remaining notes are on the crystal's structure and ground state.", "The magnetic order is undecided, since the lowest states are too close to rank with confidence. DFT often gives a metal weak moments that the real one lacks, so this one's may not be real."]}, "run_times": {"this_property": ["Our DFT code, r²SCAN single point with Bader charges (24 atoms, 484 k-points, spin-polarised): 4.6 min on 16 vCPUs (Intel Xeon)."]}}